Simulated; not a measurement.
{"formula": "Ni(NH3)4(SCN)2", "space_group": "C2/m", "property": "electric field gradients and quadrupole couplings", "method": {"name": "r²SCAN+rVV10", "program": "our DFT code", "known_error": "In our tests on 74 crystals, none a known magnet or with a U, 83 quadrupole couplings lay typically 10% from the measured ones, but small ones can be far off, and in four salts with nearly degenerate d orbitals Fe's Mössbauer splittings were mostly 1.6 to 3 times too large."}, "notes": ["The gradients are for atoms at rest. Vzz is the tensor's principal value of largest size. A coupling is the size of eQVzz/h, for the isotope's tabulated quadrupole moment Q (Stone, IAEA, INDC(NDS)-0833, 2021). A site's number counts its element's sites in the structure's order.", "The gradient at Ni is less sure than the known error says. In our repeats of gradients over 0.3 × 10²¹ V/m² that passed our other checks, our DFT code's and VASP's sizes differed by over a quarter at 17 of 48 sites of Ni and 12 of 44 of Ir, against 4% of all others.", "The gradients are those of the magnetic state, whose order, uneven filling of the orbitals or slight distortion can give a site a gradient or an asymmetry that the structure's symmetry forbids. Where it makes a site's atoms differ, the largest is given. An NQR line leaves out the hyperfine field of that order, which would split it.", "Our tests had no ²H, and no ¹⁴N in a molecule. Where water or a CH₃, NH₃ or NH₄ group turns, a measured coupling is an average, and can be far smaller.", "The remaining notes are on the crystal's structure and ground state.", "Without a U, the gap in r²SCAN+rVV10 of a compound with moments on an open d shell can be several times too narrow.", "r²SCAN+rVV10 can choose the wrong magnetic order, or give one to a crystal that really has none."], "caution": "The crystal's structure or ground state is in some doubt; see the notes after the results.", "structure": {"cell": {"a": 11.022, "b": 7.87, "c": 5.663, "beta": 102.15}, "sites": [["Ni", "2a", 0, 0, 0], ["C", "4i", 0.2361, 0, 0.4422], ["N", "4i", 0.1466, 0, 0.288], ["N", "8j", 0.09, 0.1952, 0.8451], ["H", "8j", 0.0304, 0.2627, 0.7175], ["H", "8j", 0.1276, 0.279, 0.9776], ["H", "8j", 0.1606, 0.155, 0.7685], ["S", "4i", 0.3577, 0, 0.6645]], "relaxed_in": "r²SCAN+rVV10", "starting_structure": "a measured one from the Crystallography Open Database"}, "values": {"sites": {"Ni": {"Vzz_1e21_V_per_m2": 2.28, "asymmetry": 0.04, "isotope": "61Ni", "quadrupole_coupling_size_MHz": 8.95, "highest_NQR_line_MHz": 4.48}, "C": {"Vzz_1e21_V_per_m2": -2.94, "asymmetry": 0.01}, "N1": {"Vzz_1e21_V_per_m2": -3.57, "asymmetry": 0.11, "Vzz_axis": "towards a neighbouring C", "isotope": "14N", "quadrupole_coupling_size_MHz": 1.76, "highest_NQR_line_MHz": 1.37}, "N2": {"Vzz_1e21_V_per_m2": -5.95, "asymmetry": 0.02, "Vzz_axis": "at 68° to the line to its nearest atom, an H", "isotope": "14N", "quadrupole_coupling_size_MHz": 2.94, "highest_NQR_line_MHz": 2.22}, "H1": {"Vzz_1e21_V_per_m2": 3.52, "asymmetry": 0.1, "isotope": "2H", "quadrupole_coupling_size_MHz": 0.243, "highest_NQR_line_MHz": 0.189}, "H2": {"Vzz_1e21_V_per_m2": 3.49, "asymmetry": 0.1, "isotope": "2H", "quadrupole_coupling_size_MHz": 0.241, "highest_NQR_line_MHz": 0.187}, "H3": {"Vzz_1e21_V_per_m2": 3.53, "asymmetry": 0.09, "isotope": "2H", "quadrupole_coupling_size_MHz": 0.244, "highest_NQR_line_MHz": 0.188}, "S": {"Vzz_1e21_V_per_m2": 22.0, "asymmetry": 0.04, "isotope": "33S", "quadrupole_coupling_size_MHz": 36.9, "highest_NQR_line_MHz": 18.5}}}, "ground_state": {"method": "r²SCAN+rVV10", "program": "our DFT code", "energy_above_hull_meV_per_atom": 48, "magnetic_order": "ferromagnetic", "kind_of_order_is_decided_in_this_method": false}, "notes_on_the_results": {"notes": ["By Löwdin's projections, N1's p orbital along the axis of Vzz holds 1.45 electrons, and the two across it 1.25 each on average; N2's p orbital along the axis of Vzz holds 1.71 electrons, and the two across it 1.33 each on average. These counts move charge from anions to cations, so they compare only between sites with like neighbours, and to about 0.03 electron. In our tests such counts followed large changes of a gradient, but not always those of about 10%.", "The remaining notes are on the crystal's structure and ground state.", "The magnetic order is undecided, since the lowest states are too close to rank with confidence.", "The gap depends on the order: in r²SCAN+rVV10 and on the same k-points, another state, with opposed spins and no net moment, has a gap that is 0.07 eV wider."]}, "run_times": {"this_property": ["Our DFT code, r²SCAN+rVV10 single point with electric field gradients (23 atoms, 252 k-points, spin-polarised): 27 s on 16 vCPUs (AMD EPYC).", "Our DFT code, r²SCAN+rVV10 single point (23 atoms, 252 k-points, spin-polarised): 36 s on 16 vCPUs (AMD EPYC).", "Together these used 17 vCPU-minutes."]}}